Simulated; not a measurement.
{"formula": "SrBi2Ta2O9", "space_group": "Cmc2_1", "property": "a dopant's or impurity's charge states, levels and formation energy", "of": {"defect": "interstitial Cr"}, "series": ["Guests between the atoms in SrBi2Ta2O9 (Cmc2_1)", "Cr between the atoms in different crystals"], "results": {"r²SCAN": {"method": {"name": "r²SCAN supercell at one k-point, searched from several starting structures in PBEsol, with more supplied afterwards, corrected for its size, and set against HSE06's band edges, with the energies of the states that are stable or nearly so from a larger supercell of 252 atoms", "program": "VASP 6.6.1 for the supercells and the alignment of the band edges, and our DFT code for the host's permittivities, gap in HSE06 and competing phases, with our own scripts for the search, the relaxations and the size correction", "known_error": "As it's run here, against 10 measured levels of interstitials (all in Si or Ge), this method was 0.08 eV off on average, or 7% of the gap (18% at worst), where guessing mid-gap is 27% off. Any that it didn't find in the gap (2) count as at its edge. That passed our mark. The tests of the method as it's run here weren't blind: the calculation, and our rules for which values count, were refined after results on those cases had been seen, though nothing was fitted to them. Formation energies were checked only for 8 interstitial 3d metals in Si, and were 0.43 eV (16%) from measured ones on average, and mostly too low.", "formation_energies": "They are VASP's, all lowered by 0.11 eV, which is our DFT code's difference from it on single points at a charge of +4, each with its own elements. That is because VASP's PAW files here are lighter."}, "values": {"host_band_gap_in_HSE06_eV": 3.77, "stable_charges": [6, 5, 4, 3, 2, 1, 0], "further_charges_may_be_stable": true, "transition_levels": [{"charges": "+6/+5", "above_valence_band_eV": 1.12, "below_conduction_band_eV": 2.65}, {"charges": "+5/+4", "above_valence_band_eV": 1.84, "below_conduction_band_eV": 1.92}, {"charges": "+4/+3", "above_valence_band_eV": 2.24, "below_conduction_band_eV": 1.53}, {"charges": "+3/+2", "above_valence_band_eV": 2.45, "below_conduction_band_eV": 1.31}, {"charges": "+2/+1", "above_valence_band_eV": 3.15, "below_conduction_band_eV": 0.61}, {"charges": "+1/0", "above_valence_band_eV": null, "below_conduction_band_eV": null}], "formation_energy_with_fermi_level_at_valence_band_top_eV": {"+6": -10.28, "+5": -9.16, "+4": -7.32, "+3": -5.08, "+2": -2.63, "+1": 0.52, "0": null}, "formation_energy_with_fermi_level_in_mid_gap_eV": 0.21, "growth_for_these_energies": {"favours_the_defect": "most", "chemical_potentials_from_elements_at_0_K_eV": {"Cr": -2.76}, "in_equilibrium_with": ["elemental Bi", "solid Cr₂O₃ from the Materials Project", "solid SrTa₂O₆ from the Materials Project"]}, "unpaired_electrons": {"+6": 0, "+5": 1, "+4": 2, "+3": 3, "+2": 4, "+1": 3}, "capture_of_a_carrier": {"charge_before": 5, "captures": "electron", "zero_phonon_line_eV": 1.92, "relaxation_energy_eV": 1.05, "mean_phonon_energy_meV": 74, "huang_rhys_factor": null, "classical_barrier_to_nonradiative_capture_eV": 0.18, "emission_peak_if_radiative_eV": 0.88, "emission_width_at_300_K_eV": 0.69}}, "bader_charges": {"method": "Bader's partition of r²SCAN's density in our DFT code, on VASP's structures and spins, in units of e. They are usually much smaller than formal charges.", "by_the_cell's_charge": {"+6": {"guest": 2.2, "nearest_neighbours": [{"element": "O", "count": 5, "mean_charge": -1.01, "in_the_perfect_crystal": -1.23}]}, "+5": {"guest": 2.09, "nearest_neighbours": [{"element": "O", "count": 5, "mean_charge": -1.09, "in_the_perfect_crystal": -1.23}]}, "+4": {"guest": 1.96, "nearest_neighbours": [{"element": "O", "count": 5, "mean_charge": -1.17, "in_the_perfect_crystal": -1.23}]}, "+3": {"guest": 1.76, "nearest_neighbours": [{"element": "O", "count": 5, "mean_charge": -1.22, "in_the_perfect_crystal": -1.23}]}, "+2": {"guest": 1.61, "nearest_neighbours": [{"element": "O", "count": 5, "mean_charge": -1.24, "in_the_perfect_crystal": -1.23}]}, "+1": {"guest": 1.52, "nearest_neighbours": [{"element": "O", "count": 5, "mean_charge": -1.24, "in_the_perfect_crystal": -1.23}]}}}, "second_code": {"method": "Our DFT code repeated the stable states in r²SCAN as single points on VASP's structures and spins, with its own PAW files and its own energies of the elements. It then searched each for a lower electronic state, with the spin free and the atoms held. The structures, the band edges, any change in a larger supercell and any hydrogen-like estimate are taken from the first calculation, so those aren't checked.", "levels_above_valence_band": {"(+6/+5)": {"VASP_eV": 1.12, "dft_eV": 1.13, "difference_as_percent_of_the_gap": 0.3}, "(+5/+4)": {"VASP_eV": 1.84, "dft_eV": 1.87, "difference_as_percent_of_the_gap": 0.6}, "(+4/+3)": {"VASP_eV": 2.24, "dft_eV": 2.26, "difference_as_percent_of_the_gap": 0.6}, "(+3/+2)": {"VASP_eV": 2.45, "dft_eV": 2.48, "difference_as_percent_of_the_gap": 0.7}, "(+2/+1)": {"VASP_eV": 3.15, "dft_eV": 3.16, "difference_as_percent_of_the_gap": 0.3}}, "formation_energy_from_the_elements_in_mid_gap": {"VASP_eV": -2.43, "dft_eV": -2.54, "difference_as_percent": -4.6}, "search_by_charge": {"+6": "It found no state more than 0.05 eV lower.", "+5": "It found no state more than 0.05 eV lower.", "+4": "It found no state more than 0.05 eV lower.", "+3": "It found no state more than 0.05 eV lower.", "+2": "It found no state more than 0.05 eV lower.", "+1": "It found no state more than 0.05 eV lower."}}, "g0w0": {"method": "Our DFT code ran G₀W₀ from r²SCAN, without spin–orbit coupling, on the host's own cell, with a k-mesh of 5×5×2, and on the defect's closed shells, with the supercell's 112 sites and one k-point. A closed shell's quasiparticle gives the level with the atoms held, and our own code corrects that for the cell's size, taking its charge as a point. VASP's energy of the relaxation that follows is added where an electron leaves, and subtracted where one arrives. A level that takes several electrons at once is the mean of its steps. These levels weren't converged in the cell's size or checked against measurements, and a d or f level can depend strongly on the functional from which G₀W₀ starts.", "host's_gap_eV": 4.11, "levels": {"(+6/+5)": {"r²SCAN's_level_as_percent_of_HSE06's_gap": 30, "G₀W₀'s_level_above_its_valence_band_eV": 1.11, "as_percent_of_its_gap": 27, "steps": [{"from_charge": 6, "to_charge": 5, "G₀W₀'s_level_with_the_atoms_held_eV": 1.98, "r²SCAN's_relaxation_energy_eV": 0.81, "change_in_a_larger_supercell_eV": -0.05}]}}}}, "HSE06": {"method": {"name": "HSE06 supercell at one k-point, with the atoms relaxed from where r²SCAN left them after a search in PBEsol, and from the structures that were supplied afterwards, and corrected for its size, with r²SCAN's changes of energy in a larger supercell of 252 atoms", "program": "Our DFT code, after the semilocal runs in VASP 6.6.1, with our own scripts for the search, the relaxations and the size correction", "known_error": "As it's run here, against 9 measured levels of interstitials (all in Si or Ge), this method was 0.13 eV off on average, or 12% of the gap (28% at worst), where guessing mid-gap is 26% off. Any that it didn't find in the gap (2) count as at its edge. That missed our pass mark, since it lacked over a fifth of the levels. It gave no value for 1 more. The tests of the method as it's run here weren't blind: the calculation, and our rules for which values count, were refined after results on those cases had been seen, though nothing was fitted to them."}, "values": {"host_band_gap_eV": 3.76, "stable_charges": [6, 5, 4, 3, 2, 1, 0], "further_charges_may_be_stable": true, "transition_levels": [{"charges": "+6/+5", "above_valence_band_eV": 0.62, "below_conduction_band_eV": 3.14}, {"charges": "+5/+4", "above_valence_band_eV": 1.46, "below_conduction_band_eV": 2.3}, {"charges": "+4/+3", "above_valence_band_eV": 1.78, "below_conduction_band_eV": 1.98}, {"charges": "+3/+2", "above_valence_band_eV": 2.61, "below_conduction_band_eV": 1.14}, {"charges": "+2/+1", "above_valence_band_eV": 3.13, "below_conduction_band_eV": 0.63}, {"charges": "+1/0", "above_valence_band_eV": null, "below_conduction_band_eV": null}], "capture_of_a_carrier": {"charge_before": 4, "captures": "electron", "zero_phonon_line_eV": 1.98, "relaxation_energy_eV": 1.51, "mean_phonon_energy_meV": 75, "huang_rhys_factor": null, "classical_barrier_to_nonradiative_capture_eV": 0.04, "emission_peak_if_radiative_eV": null, "emission_width_at_300_K_eV": null}}}, "DD-RSH-CAM": {"method": {"name": "DD-RSH-CAM supercell at one k-point, with the atoms relaxed from where r²SCAN left them after a search in PBEsol, and corrected for its size, with r²SCAN's changes of energy in a larger supercell of 252 atoms", "program": "Our DFT code, after the semilocal runs in VASP 6.6.1, with our own scripts for the search, the relaxations and the size correction", "known_error": "As it's run here, against 9 measured levels of interstitials (all in Si or Ge), this method was 0.23 eV off on average, or 20% of the gap (54% at worst), and mostly too high, where guessing mid-gap is 26% off. Any that it didn't find in the gap (2) count as at its edge. That missed our pass mark, since it lacked over a fifth of the levels. It gave no value for 1 more. The tests of the method as it's run here weren't blind: the calculation, and our rules for which values count, were refined after results on those cases had been seen, though nothing was fitted to them."}, "values": {"stable_charges": null, "transition_levels": null}}}, "agreement": "The functionals r²SCAN and HSE06 agree that this defect can turn positive (a donor level), and that it is stable at a charge of +6, +5, +4, +3, +2, +1 and 0. A level counts here however deep it is, and needn't dope the crystal. Further charges may be stable in each. The defect has no settled list of charges in DD-RSH-CAM. Of the levels that can be compared, (+6/+5) differs most: r²SCAN and HSE06 put it 30% and 16% of the way up their gaps, and differ by 14% of the gap. Levels that aren't settled in r²SCAN, HSE06 and DD-RSH-CAM are left out of this comparison, and may differ more. These results aren't independent: they share the structures that were supplied, the hybrids otherwise start from r²SCAN's structures and spins, or from each other's, and try no other charge, and r²SCAN takes HSE06's band edges.", "formation_energy_from_the_elements_in_mid_gap": {"about": "The guest comes from its element at 0 K, and any atom that it replaces returns to its own, so no compound limits their chemical potentials. The Fermi level is in the middle of HSE06's gap, and each method has its own lowest charge there. The elements have r²SCAN's structures and magnetic orders in each method, but for weak moments and moves worth under 0.05 eV, and any change that r²SCAN found in a larger supercell is added in each, unless the notes on HSE06 say otherwise. Unless it's noted otherwise, the r²SCAN and rev-vdW-DF2 values are VASP's, shifted by our DFT code's difference from it on single points in r²SCAN. The HSE06 value comes from the same code and supercells as its levels, with no dispersion forces. The rev-vdW-DF2 value comes from single points in VASP on r²SCAN's structures and spins, at each charge within 0.5 eV of the lowest in r²SCAN. HSE06's and rev-vdW-DF2's formation energies haven't been checked against measurements. The charge in mid-gap is +4 in r²SCAN, +3 in HSE06, +5 in rev-vdW-DF2. HSE06's value rests on elemental Cr, and a hybrid is poorly suited to a magnetic metal.", "r²SCAN": {"program": "VASP, shifted towards our DFT code", "charge": 4, "energy_eV": -2.54}, "HSE06": {"program": "our DFT code", "charge": 3, "energy_eV": -2.4, "by_charge_with_fermi_level_at_valence_band_top_eV": {"+6": -11.9, "+5": -11.28, "+4": -9.82, "+3": -8.04, "+2": -5.43, "+1": -2.3}}, "rev-vdW-DF2": {"program": "VASP, shifted towards our DFT code", "charge": 5, "energy_eV": -2.29}, "agreement": {"on_the_sign": "they agree", "spread_eV": 0.25, "spread_as_percent_of_the_mean_size": 10}}, "explaining_quantities": {"about": "These are for the first supercell, and the charges that came out stable, except those whose energy is only an estimate. Each functional relaxes from the last one's structure, and stops once it's predicted to gain under 8 meV more (16 in r²SCAN, after its first step), so distances may be a few hundredths of an Å off its own minimum, or still the last one's. One k-point can split bonds that should be equal, by as much as 6% for a soft centre in a narrow gap, and so a splitting of that size doesn't show a real distortion. A guest's move off its site may be false too. Orbitals are Kohn–Sham ones at the supercell's one k-point, which misses the band edges, and count from that functional's own valence-band top with no correction for the cell's charge, so they aren't transition levels. The nearest atoms needn't all be bonded.", "host_band_edges_on_r²SCAN's_structure_with_the_mean_potentials_aligned": {"r²SCAN": {"valence_band_top_eV": 0.0, "conduction_band_bottom_eV": 2.92}, "HSE06": {"valence_band_top_eV": -0.57, "conduction_band_bottom_eV": 3.2}}, "host_static_permittivity_in_r²SCAN_principal_values": [65.8, 75.7, 85.4], "r²SCAN": {"moments_and_shares": "within VASP's atomic spheres", "by_charge": {"+6": {"nearest_atoms_Å": {"O": [1.64, 1.71, 1.74, 1.81, 1.83]}, "largest_move_of_a_host_atom_Å": 1.09, "the_cell's_moment_μB": 0, "highest_filled_orbital": {"eV": -0.04, "percent_on_the_guest": 0}, "lowest_empty_orbital": {"eV": 1.19, "percent_on_the_guest": 70}}, "+5": {"nearest_atoms_Å": {"O": [1.63, 1.8, 1.82, 1.83, 1.85]}, "largest_move_of_a_host_atom_Å": 0.93, "the_cell's_moment_μB": 1, "moment_on_the_guest_μB": 0.99, "highest_filled_orbital": {"eV": 0.48, "percent_on_the_guest": 61}, "lowest_empty_orbital": {"eV": 1.95, "percent_on_the_guest": 65}}, "+4": {"nearest_atoms_Å": {"O": [1.74, 1.82, 1.82, 1.86, 2.02]}, "largest_move_of_a_host_atom_Å": 0.93, "the_cell's_moment_μB": 2, "moment_on_the_guest_μB": 1.75, "highest_filled_orbital": {"eV": 0.94, "percent_on_the_guest": 61}, "lowest_empty_orbital": {"eV": 2.15, "percent_on_the_guest": 68}}, "+3": {"nearest_atoms_Å": {"O": [1.85, 1.87, 1.94, 1.95, 2.01]}, "largest_move_of_a_host_atom_Å": 0.98, "the_cell's_moment_μB": 3, "moment_on_the_guest_μB": 2.47, "highest_filled_orbital": {"eV": 1.21, "percent_on_the_guest": 69}, "lowest_empty_orbital": {"eV": 2.69, "percent_on_the_guest": 45}}, "+2": {"nearest_atoms_Å": {"O": [1.94, 1.96, 1.97, 2.0, 2.0]}, "largest_move_of_a_host_atom_Å": 1.11, "the_cell's_moment_μB": 4, "moment_on_the_guest_μB": 2.83, "highest_filled_orbital": {"eV": 1.43, "percent_on_the_guest": 33}, "lowest_empty_orbital": {"eV": 3.02, "percent_on_the_guest": 17}}, "+1": {"nearest_atoms_Å": {"O": [1.94, 1.96, 1.98, 2.06, 2.09]}, "largest_move_of_a_host_atom_Å": 1.09, "the_cell's_moment_μB": 3, "moment_on_the_guest_μB": 2.67, "highest_filled_orbital": {"eV": 2.44, "percent_on_the_guest": 18}, "lowest_empty_orbital": {"eV": 3.24, "percent_on_the_guest": 0}}}}, "HSE06": {"moments_and_shares": "Hirshfeld's and Voronoi's, in our DFT code", "by_charge": {"+6": {"nearest_atoms_Å": {"O": [1.61, 1.66, 1.7, 1.81, 1.88]}, "largest_move_of_a_host_atom_Å": 1.15, "the_cell's_moment_μB": 0, "highest_filled_orbital": {"eV": -0.1, "percent_on_the_guest": 0}, "lowest_empty_orbital": {"eV": 2.31, "percent_on_the_guest": 61}}, "+5": {"nearest_atoms_Å": {"O": [1.61, 1.78, 1.81, 1.82, 1.85]}, "largest_move_of_a_host_atom_Å": 0.91, "the_cell's_moment_μB": 1, "moment_on_the_guest_μB": 1.0, "highest_filled_orbital": {"eV": -0.06, "percent_on_the_guest": 11}, "lowest_empty_orbital": {"eV": 3.09, "percent_on_the_guest": 56}}, "+4": {"nearest_atoms_Å": {"O": [1.72, 1.77, 1.8, 1.95, 1.95]}, "largest_move_of_a_host_atom_Å": 0.91, "the_cell's_moment_μB": 2, "moment_on_the_guest_μB": 1.82, "highest_filled_orbital": {"eV": 0.25, "percent_on_the_guest": 35}, "lowest_empty_orbital": {"eV": 3.52, "percent_on_the_guest": 57}}, "+3": {"nearest_atoms_Å": {"O": [1.87, 1.92, 1.94, 1.94, 1.95]}, "largest_move_of_a_host_atom_Å": 1.05, "the_cell's_moment_μB": 3, "moment_on_the_guest_μB": 2.66, "highest_filled_orbital": {"eV": 0.56, "percent_on_the_guest": 47}, "lowest_empty_orbital": {"eV": 3.93, "percent_on_the_guest": 42}}, "+2": {"nearest_atoms_Å": {"O": [1.93, 1.95, 1.98, 2.01, 2.02]}, "largest_move_of_a_host_atom_Å": 1.12, "the_cell's_moment_μB": 4, "moment_on_the_guest_μB": 3.08, "highest_filled_orbital": {"eV": 1.59, "percent_on_the_guest": 32}, "lowest_empty_orbital": {"eV": 3.88, "percent_on_the_guest": 18}}, "+1": {"nearest_atoms_Å": {"O": [1.95, 1.97, 1.98, 2.06, 2.12]}, "largest_move_of_a_host_atom_Å": 1.11, "the_cell's_moment_μB": 3, "moment_on_the_guest_μB": 2.91, "highest_filled_orbital": {"eV": 2.65, "percent_on_the_guest": 20}, "lowest_empty_orbital": {"eV": 4.11, "percent_on_the_guest": 0}}}}}, "structure": {"host": {"relaxed_in": "r²SCAN", "relaxed_by": "our DFT code", "cell": {"a": 25.143, "b": 5.553, "c": 5.558}, "sites": [["Sr", "4a", 0, 0.2478, 0], ["Bi", "8b", 0.1999, 0.2819, 0.0875], ["Ta", "8b", 0.0833, 0.2521, 0.4973], ["O", "4a", 0, 0.2068, 0.4833], ["O", "8b", 0.0675, 0.4914, 0.7453], ["O", "8b", 0.0836, 0.0127, 0.2263], ["O", "8b", 0.1567, 0.317, 0.4776], ["O", "8b", 0.2503, 0.0204, 0.2961]], "starting_structure": "a measured one from the Crystallography Open Database"}, "defect_in_r²SCAN": {"supercell_vectors_Å": [[0.0, 0.0, -11.117], [0.0, 11.105, -5.558], [12.571, -2.776, 0.0]], "the_16_nearest_atoms_from_the_guest_by_charge_Å": {"+6": [["O", -1.63, 0.12, 0.13], ["O", 0.67, 1.19, 1.03], ["O", 0.44, -1.26, 1.11], ["O", 0.15, -1.28, -1.27], ["O", 0.39, 1.11, -1.4], ["Bi", 2.97, 0.41, 0.43], ["Bi", -0.82, -0.16, -3.0], ["Bi", -0.8, -3.03, 0.38], ["Bi", -0.76, 3.23, 0.36], ["Bi", -0.75, -0.17, 3.37], ["Ta", -3.75, 0.14, -0.08], ["O", 2.95, 2.51, -0.22], ["O", -1.67, -2.44, 2.56], ["Bi", 1.79, 2.56, -2.43], ["O", 2.98, 0.45, 2.57], ["O", -3.51, 1.43, -1.57]], "+5": [["O", -1.62, 0.11, 0.19], ["O", 0.51, -1.23, 1.21], ["O", 0.21, -1.32, -1.24], ["O", 0.74, 1.25, 1.11], ["O", 0.47, 1.13, -1.39], ["Bi", 2.86, 0.45, 0.53], ["Bi", -0.73, -0.14, -2.96], ["Bi", -0.68, -2.96, 0.41], ["Bi", -0.62, 3.16, 0.4], ["Bi", -0.64, -0.18, 3.32], ["Ta", -3.71, 0.14, -0.05], ["O", -1.62, -2.41, 2.63], ["O", 3.01, 2.5, -0.18], ["Bi", 1.87, 2.55, -2.4], ["O", -3.47, 1.42, -1.55], ["O", 3.04, 0.48, 2.65]], "+4": [["O", -1.73, -0.19, -0.12], ["O", 0.5, -1.27, 1.2], ["O", 0.47, 1.1, -1.37], ["O", 0.46, 1.3, 1.25], ["O", 0.23, -1.48, -1.35], ["Bi", 2.81, 0.2, 0.41], ["Bi", -0.8, -0.28, -2.91], ["Bi", -0.7, -2.95, 0.28], ["Bi", -0.7, 3.09, 0.35], ["Bi", -0.7, -0.23, 3.21], ["Ta", -3.7, 0.05, -0.13], ["O", 2.98, 2.29, -0.2], ["O", 3.0, 0.41, 2.5], ["Bi", 1.82, 2.49, -2.44], ["O", -1.69, -2.46, 2.58], ["O", -3.59, 1.5, 1.16]], "+3": [["O", 0.45, 1.31, 1.23], ["O", -1.82, -0.36, -0.25], ["O", 0.35, -1.37, 1.33], ["O", 0.19, 1.27, -1.47], ["O", 0.29, -1.45, -1.36], ["Bi", 2.76, 0.04, 0.29], ["Bi", -0.87, -0.27, -2.88], ["Bi", -0.79, -2.92, 0.28], ["Bi", -0.77, 3.03, 0.22], ["Bi", -0.82, -0.35, 3.11], ["O", 2.91, 2.14, -0.29], ["Ta", -3.71, -0.06, -0.19], ["O", 2.93, 0.32, 2.39], ["Bi", 1.7, 2.4, -2.5], ["O", -3.64, 1.41, 1.09], ["O", -1.8, -2.58, 2.56]], "+2": [["O", 0.14, -1.38, 1.36], ["O", 0.04, 1.31, -1.46], ["O", 0.04, 1.41, 1.38], ["O", -1.98, -0.21, -0.15], ["O", 0.07, -1.45, -1.38], ["Bi", 2.66, 0.11, 0.06], ["Bi", -1.04, -2.86, 0.29], ["Bi", -1.06, -0.21, -2.87], ["Bi", -1.04, 3.0, 0.22], ["Bi", -1.03, -0.27, 3.03], ["O", 2.68, 2.26, -0.32], ["O", 2.71, 0.36, 2.25], ["Bi", 1.49, 2.5, -2.53], ["Ta", -3.86, -0.01, -0.21], ["O", 2.64, 0.33, -2.9], ["Bi", 1.45, 2.52, 2.9]], "+1": [["O", 0.06, -1.39, 1.35], ["O", -0.08, 1.38, 1.39], ["O", -0.07, 1.31, -1.48], ["O", 0.03, -1.5, -1.41], ["O", -2.05, -0.33, -0.24], ["Bi", 2.55, 0.06, -0.07], ["Bi", -1.12, -0.25, -2.85], ["Bi", -1.1, -2.86, 0.24], ["Bi", -1.12, 2.99, 0.18], ["Bi", -1.1, -0.31, 3.0], ["O", 2.67, 0.31, 2.23], ["O", 2.63, 2.27, -0.4], ["Bi", 1.41, 2.48, -2.53], ["O", 2.59, 0.27, -2.88], ["Ta", -3.91, -0.05, -0.24], ["Bi", 1.38, 2.46, 2.83]]}}}, "notes": {"on all the methods": ["Charges from +6 to 0 were calculated, in a supercell of 112 atoms whose images lie 11.1 Å apart. There, at one mean-value k-point, away from Γ, VASP relaxed 190 defect structures with PBEsol, and then, with r²SCAN, the best at each charge that the defect held. A relaxation stops, often at its first step in the second functional, once it is predicted to gain under 4 meV more in the first or 8 meV in the second (16 after its first step), and that gain is counted. One that runs out of steps may have up to 50 meV left. The size correction (after Kumagai and Oba) uses a static permittivity of 66 to 85 by axis. Of the structures in PBEsol, 72 began from random places, at charges of +6, +5, +4, +3, +2 and +1, and three of these came to no usable end. Where PBEsol left other forms near the best there, the lowest few were relaxed in r²SCAN too. Last, three in PBEsol began from the best structure of a nearby charge. That stage found no clearly lower state that is counted. After all that, one more structure was supplied, since other runs of ours suggested a lower state or a further stable charge. At +4 there was one that we had relaxed from HSE06's structure in a first pass. That one was relaxed in r²SCAN in the first supercell and, if it was sound there, in the larger one, which decides. At +4 it gave no clearly lower state that is counted in r²SCAN.", "But for what was supplied, only its likeliest places and some random ones were calculated, so a lower one may have been missed.", "A guest that takes a host atom's site, and leaves that atom between the others, can count as this defect too, but the search often misses such forms. The values aren't compared with those of the two as separate defects, which may cost less.", "Every value leaves out spin–orbit coupling, which in r²SCAN narrows the host's gap by 0.02 eV (1%).", "The host was relaxed with its symmetry kept. On a coarser k-mesh that both codes took, VASP's gap with the supercell's PAW files differs from our DFT code's in HSE06 by −0.061 eV (−1.6%), and in DD-RSH-CAM by −0.062 eV (−1.4%). The conduction-band bottom is set by our DFT code's gap, so depths below it from VASP's cells would change by as much against VASP's own.", "DD-RSH-CAM's share of exact exchange comes from the electronic permittivity in r²SCAN, and wasn't made self-consistent. Fitted to the screening in the random-phase approximation on r²SCAN's bands, its inverse range is 1.40 Å⁻¹.", "The search can still miss a lower structure. In 91 settled defects of a random sample, twelve further random starting structures at each charge that they held lowered the least energy at some Fermi level by over 0.1 eV in 11, in r²SCAN's first supercell. The median of those falls was 0.4 eV (17% of the gap), and the largest 1.9 eV. Counting unstable charges too, 27 of 424 states fell by over 0.1 eV. This record's values include no such further random structures.", "To scale any error here, 0.1 eV is 2.7% of this crystal's gap in HSE06. The tests and other runs of ours that the methods' notes cite mostly used earlier builds of the programs."], "on r²SCAN": ["Aligned by the mean electrostatic potential, HSE06's valence-band top lies 0.57 eV below r²SCAN's, and its conduction-band bottom 0.28 eV above r²SCAN's, whose gap is 2.92 eV with the supercell's settings. Unless it is said below, a deep level stays put while those edges move, so its depth changes by that edge's shift.", "With r²SCAN, VASP also relaxed the states that are stable or nearly so in a larger supercell, of 252 atoms whose images lie 15.1 Å apart, and corrected them likewise. That changed their energies by +0.08 eV at +6, +0.03 eV at +5, −0.05 eV at +4, +0.04 eV at +3, −0.01 eV at +2 and −0.05 eV at +1. The results include those changes, while the structures and the relaxation that follows a capture are the first cell's. Any other charge takes the change of the nearest one that was repeated. Counting from the valence-band top, the first cell alone gave (+6/+5) at 1.17 eV; (+5/+4) at 1.92 eV; (+4/+3) at 2.15 eV; (+3/+2) at 2.50 eV; (+2/+1) at 3.19 eV; (+1/0) not settled.", "The level (+1/0) isn't given: a further electron may well be held like the one before it, but this method can't show how deeply. It isn't known whether the defect can turn negative.", "At a charge of +4, with two unpaired electrons and 91% of the atoms' spin on one Cr, it has 5 O at 1.74 to 2.02 Å, and one Bi atom has moved 0.9 Å away from it. At a charge of +3, with three unpaired electrons and 91% of the atoms' spin on one Cr, it has 5 O at 1.85 to 2.01 Å, and one Bi atom has moved 1.0 Å away from it. At a charge of +5, with one unpaired electron and 85% of the atoms' spin on one Cr, it has 5 O at 1.63 to 1.85 Å, and one Bi atom has moved 0.9 Å away from it. At a charge of +2, with four unpaired electrons and 81% of the atoms' spin on one Cr, it has 5 O at 1.94 to 2.00 Å, and one Bi atom has moved 1.1 Å away from it. At a charge of +6, it has 5 O at 1.64 to 1.83 Å, and one Bi atom has moved 1.1 Å away from it.", "From its element at 0 K, whatever else that would form, it costs 2.76 eV less.", "At a charge of +5 the defect can capture an electron from the conduction-band bottom, which frees 1.92 eV. The atoms then move, by 6.0 amu^½ Å in mass-weighted distance, and give 1.05 eV to phonons, so the emission peaks at 0.88 eV. Of that relaxation, 0.26 eV is the correction for the cell's size, mostly for the ions' polarisation beyond it. The motion and its forces are only those within the cell. By the forces that set off that motion, the phonons' mean energy is 74 meV. That makes the band 0.66 eV wide at half its height in the cold, and 0.69 eV at 300 K. The two states' parabolas cross 0.18 eV up, which is the classical barrier to capture without light. Any error in HSE06's gap passes into these energies. Stiff modes rule the phonons' mean energy, and far softer ones the atoms' motion, so that Huang–Rhys factor can't be trusted. This isn't the light of a transition within Cr's own d or f shells, which wasn't calculated. In our tests of an earlier version of this method in GaN, emission peaks were 0.15 to 0.9 eV too low, or 4 to 26% of its gap.", "At a charge of +6 and +2 at least one starting structure didn't settle, or moved atoms too far out for this cell, and is left out. Where Cr has a partly filled d or f shell, its levels are less sure, since r²SCAN misplaces such a shell. At a charge of +6 the correction for the cell's size is 1.2 eV. It takes the charge as a point, and hasn't been tested here at so high a charge, so what rests on that state is less sure than usual.", "These further numbers aren't settled. By r²SCAN's own states, at +6, +5, +4, +3, +2, +1 and 0, (+1/0) lies 1.32 eV inside the conduction band.", "These numbers aren't settled, and are only for information. With the Fermi level at the valence-band top, the formation energy came out at 4.29 eV or less at a charge of 0. A bound isn't a run's energy, but that of the next charge with a weakly bound carrier added.", "O₂ is taken as no richer than at 1000 K and 1 bar, and all else is at 0 K. With the Fermi level less than 1.83 eV above the valence-band top its energy is below zero, so it would form until it had pushed the Fermi level back.", "The charge +3 is stable by only 0.11 eV, which is within this method's error, so it may not be stable at all. Its structure at a charge of +1 isn't described here, and may differ by bonds that are broken or made. In such a compound of Bi and Ta, HSE06's gap may be too wide as well as too narrow, and the levels' depths err with it. The edges' error also passes into the formation energies of charged states, and of those with a shallow or localised carrier.", "The chemical potentials rest on energies at 0 K in r²SCAN, by our DFT code, of the elements, the host and any competing phases, each relaxed within its symmetry and searched for lower magnetic states in small cells. Those phases were picked from lists of known and predicted crystals by earlier calculations and learned potentials' estimates, so one may have been missed. Unmeasured cells that seem to be only the host with a little of the guest weren't counted.", "Only the nearest neighbours are listed, so longer bonds may be left out."], "on HSE06": ["Our DFT code then relaxed the perfect cell and eight of the defect's structures in HSE06, on the same lattice. The perfect cell's atoms moved by up to 0.07 Å, which gained 0.29 eV, and the defect's structures were given the same moves beforehand. The valence-band top and the gap of 3.76 eV are HSE06's by our DFT code for the crystal's own cell, whose atoms were relaxed likewise, but on a k-mesh and with its symmetry kept. That narrowed the gap by 0.01 eV.", "At each structure's end our DFT code searched for a lower electronic state, with the net spin free. The atoms were held in that search, so it can miss a state that is lower only once they have moved. For the states that count it found none more than 0.03 eV lower.", "Last, this hybrid relaxed the defect straight from each supplied structure. At +4 that gave no clearly lower state that is counted.", "With r²SCAN, VASP also relaxed the states that are stable or nearly so in a larger supercell, of 252 atoms whose images lie 15.1 Å apart, and corrected them likewise. That changed their energies by +0.08 eV at +6, +0.03 eV at +5, −0.05 eV at +4, +0.04 eV at +3, −0.01 eV at +2 and −0.05 eV at +1. HSE06 wasn't run in that cell, and its energies at those charges are given the same changes. Any other charge takes the change of the nearest one that was repeated. But the hybrid's state takes +0.06 eV at +4 instead, which is r²SCAN's change for another of its structures or spins.", "As the Fermi level rises through the gap, the defect's charge goes from +6 to +5, then +4, then +3, then +2, then +1, then 0. (+6/+5) lies 0.62 eV above the valence-band top and 3.14 eV below the conduction-band bottom. (+5/+4) lies 1.46 eV above the valence-band top and 2.30 eV below the conduction-band bottom. (+4/+3) lies 1.78 eV above the valence-band top and 1.98 eV below the conduction-band bottom. (+3/+2) lies 2.61 eV above the valence-band top and 1.14 eV below the conduction-band bottom. (+2/+1) lies 3.13 eV above the valence-band top and 0.63 eV below the conduction-band bottom. (+1/0) isn't settled: at a charge of 0, a further electron may well be held like the one before it, but this method can't show by how much. It isn't known whether the defect can turn negative.", "Counting from the valence-band top, the study from r²SCAN's energies, in HSE06's gap of 3.77 eV on r²SCAN's structure, has (+6/+5) at 1.12 eV; (+5/+4) at 1.84 eV; (+4/+3) at 2.24 eV; (+3/+2) at 2.45 eV; (+2/+1) at 3.15 eV; (+1/0) not settled.", "At a charge of +4, with two unpaired electrons and 90% of the atoms' spin on one Cr, it has 5 O at 1.72 to 1.95 Å, and 2 Bi atoms have moved 0.7 to 0.9 Å away from it. At a charge of +5, with one unpaired electron and 87% of the atoms' spin on one Cr, it has 5 O at 1.61 to 1.85 Å, and one Bi atom has moved 0.9 Å away from it. At a charge of +3, with three unpaired electrons and 88% of the atoms' spin on one Cr, it has 5 O at 1.87 to 1.95 Å, and one Bi atom has moved 1.0 Å away from it. At a charge of +6, it has 5 O at 1.61 to 1.88 Å, and one Bi atom has moved 1.1 Å away from it. At a charge of +2, with four unpaired electrons and 77% of the atoms' spin on one Cr, it has 5 O at 1.93 to 2.02 Å, and one Bi atom has moved 1.1 Å away from it.", "The defect's own relaxation in HSE06 gained 0.35 eV at +6, 0.27 eV at +5, 0.30 eV at +4, 0.31 eV at +3, 0.09 eV at +2, 0.11 eV at +1 and 0.10 eV at 0.", "At a charge of +4 the defect can capture an electron from the conduction-band bottom, which frees 1.98 eV. The atoms then move, by 7.6 amu^½ Å in mass-weighted distance, and give 1.51 eV to phonons, so the emission peaks at 0.47 eV. Of that relaxation, 0.30 eV is the correction for the cell's size, mostly for the ions' polarisation beyond it. The motion and its forces are only those within the cell. By the forces that set off that motion, the phonons' mean energy is 75 meV. That makes the band 0.79 eV wide at half its height in the cold, and 0.84 eV at 300 K. The two states' parabolas cross 0.04 eV up, which is the classical barrier to capture without light. Any error in HSE06's gap passes into these energies. Stiff modes rule the phonons' mean energy, and far softer ones the atoms' motion, so that Huang–Rhys factor can't be trusted. This isn't the light of a transition within Cr's own d or f shells, which wasn't calculated. By these energies so much of what the capture frees goes to phonons that it would hardly give light, so its peak and width are only for information. This hybrid's light, as it's calculated here, wasn't checked against measurement.", "At a charge of +6 and +2 at least one starting structure didn't settle, or moved atoms too far out for this cell, and is left out. Where Cr has a partly filled d or f shell, its levels are less sure, since its starting structures and spins come mostly from semilocal functionals, and a hybrid too can misplace such a shell. At a charge of +6 the correction for the cell's size is 0.4 eV. It takes the charge as a point, and hasn't been tested here at so high a charge, so what rests on that state is less sure than usual.", "These further numbers aren't settled. By HSE06's own states, at +6, +5, +4, +3, +2, +1 and 0, (+1/0) lies 1.46 eV inside the conduction band.", "In such a compound of Bi and Ta, HSE06's gap may be too wide as well as too narrow, and the levels' depths err with it.", "Only the nearest neighbours are listed, so longer bonds may be left out."], "on DD-RSH-CAM": ["Our DFT code then relaxed the perfect cell and seven of the defect's structures in DD-RSH-CAM, on the same lattice. The perfect cell's atoms moved by up to 0.13 Å, which gained 1.06 eV, and the defect's structures were given the same moves beforehand. The valence-band top and the gap of 4.43 eV are DD-RSH-CAM's by our DFT code for the crystal's own cell, whose atoms were relaxed likewise, but on a k-mesh and with its symmetry kept. That narrowed the gap by 0.03 eV. DD-RSH-CAM's share of exact exchange falls from 100% at short range to 19% at long range, which is the inverse of the crystal's electronic permittivity, and is half way between at 0.3 Å. Where a band edge is made of d levels whose shell isn't full, DD-RSH-CAM's gap can be far too wide: by 1 to 3 eV in the monoxides from MnO to NiO (Liu et al., 2020, J. Phys.: Condens. Matter 32, 015502). In our tests it is 0.7 eV too wide in TiO₂, whose shell is empty, and in LiCoO₂, whose cobalt has no moment, it is 6.5 eV where HSE06 gives 4.2.", "At each structure's end our DFT code searched for a lower electronic state, with the net spin free. The atoms were held in that search, so it can miss a state that is lower only once they have moved. At a charge of +6 that search didn't finish.", "This hybrid was run on no supplied structure.", "With r²SCAN, VASP also relaxed the states that are stable or nearly so in a larger supercell, of 252 atoms whose images lie 15.1 Å apart, and corrected them likewise. That changed their energies by +0.08 eV at +6, +0.03 eV at +5, −0.05 eV at +4, +0.04 eV at +3, −0.01 eV at +2 and −0.05 eV at +1. DD-RSH-CAM wasn't run in that cell, and its energies at those charges are given the same changes. Any other charge takes the change of the nearest one that was repeated.", "Its levels in DD-RSH-CAM aren't settled, since not every run finished soundly.", "Counting from the valence-band top, the study from r²SCAN's energies, in HSE06's gap of 3.8 eV, has (+6/+5) at 1.12 eV; (+5/+4) at 1.84 eV; (+4/+3) at 2.24 eV; (+3/+2) at 2.45 eV; (+2/+1) at 3.15 eV; (+1/0) not settled. That puts (+6/+5) 2.65 eV, (+5/+4) 1.92 eV, (+4/+3) 1.53 eV, (+3/+2) 1.31 eV and (+2/+1) 0.61 eV below HSE06's conduction-band bottom.", "These further numbers aren't settled. By DD-RSH-CAM's own states, at +6, +5, +4, +2, +1 and 0, (+6/+5) lies 0.33 eV above the valence-band top, (+5/+4) lies 0.92 eV above the valence-band top, (+4/+2) lies 2.00 eV below the conduction-band bottom and (+2/+1) lies 0.81 eV below the conduction-band bottom."]}, "run_times": ["HSE06 single point, with a search for lower states, in our DFT code (112 atoms): 852 s on 8 vCPUs (AMD EPYC).", "HSE06 relaxation, with a search for lower states, in our DFT code, 9 runs (112 to 113 atoms): 1,200 to 24,794 s each on 8 vCPUs (AMD EPYC, Intel Xeon).", "HSE06 band edges of the host in our DFT code (28 atoms): 61 s on 16 vCPUs (AMD EPYC).", "HSE06 relaxation of the host's own cell in our DFT code (28 atoms): 318 s on 8 vCPUs (AMD EPYC).", "HSE06 band edges of the host in our DFT code (28 atoms): 111 s on 8 vCPUs (AMD EPYC).", "DD-RSH-CAM single point, with a search for lower states, in our DFT code (112 atoms): 1,713 s on 8 vCPUs (AMD EPYC).", "DD-RSH-CAM relaxation, with a search for lower states, in our DFT code, 7 runs (112 to 113 atoms): 2,359 to 25,589 s each on 8 vCPUs (AMD EPYC, Intel Xeon).", "DD-RSH-CAM band edges of the host in our DFT code (28 atoms): 129 s on 16 vCPUs (AMD EPYC).", "DD-RSH-CAM relaxation of the host's own cell in our DFT code (28 atoms): 524 s on 8 vCPUs (AMD EPYC).", "DD-RSH-CAM band edges of the host in our DFT code (28 atoms): 783 s on 8 vCPUs (Intel Xeon).", "DD-RSH-CAM relaxation, with a search for lower states, in our DFT code, which ended unfinished: 21,603 s on 8 vCPUs (Intel Xeon).", "HSE06 relaxation, with a search for lower states, in our DFT code (113 atoms): 62 s on one H100.", "HSE06 single point, with a search for lower states, in our DFT code (113 atoms): 34 s on one H100.", "HSE06 single point of a reference in our DFT code (2 atoms): 29 s on 8 vCPUs (AMD EPYC).", "r²SCAN single point, with a search for lower states, in our DFT code, 7 runs (112 to 113 atoms): 166 to 425 s each on 8 vCPUs (AMD EPYC, Intel Xeon).", "r²SCAN single point of a reference in our DFT code (2 atoms): 8 s on 8 vCPUs (AMD EPYC).", "G₀W₀ of the host in our DFT code (28 atoms): 226 s on 16 vCPUs (AMD EPYC).", "G₀W₀ of a doped supercell in our DFT code (113 atoms): 441 s on 16 vCPUs (Intel Xeon)."]}